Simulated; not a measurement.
{"formula": "Ba4Se2IBr", "space_group": "P2/m", "property": "electric field gradients and quadrupole couplings", "method": {"name": "r²SCAN+rVV10", "program": "dft", "known_error": "In our tests on 74 crystals, 83 quadrupole couplings of various elements lay typically 10% from the measured ones, and within 25% four times in five, though small ones can be far off."}, "notes": ["The gradients are for atoms at rest. Vzz is the tensor's principal value of largest size. A coupling is the size of eQVzz/h, for the isotope's tabulated quadrupole moment Q (Stone, IAEA, INDC(NDS)-0833, 2021). A site's number counts its element's sites in the structure's order.", "Spin–orbit coupling is left out, which can move the gradients at and beside I. In our tests it moved some heavy elements' by next to nothing, and Bi's in Bi₂Se₃ by over half."], "caution": "Some of these results are doubtful; see the notes after them.", "structure": {"cell": {"a": 8.118, "b": 4.69, "c": 8.251, "beta": 109.15}, "sites": [["Ba", "2m", 0.2635, 0, 0.7769], ["Ba", "2n", 0.2465, 0.5, 0.2259], ["Se", "1a", 0, 0, 0], ["Se", "1e", 0.5, 0.5, 0], ["I", "1f", 0, 0.5, 0.5], ["Br", "1g", 0.5, 0, 0.5]], "relaxed_in": "r²SCAN+rVV10", "starting_structure": "a calculated one from the Alexandria database"}, "values": {"sites": {"Ba1": {"Vzz_1e21_V_per_m2": 2.2, "asymmetry": 0.44, "isotope": "137Ba", "quadrupole_coupling_size_MHz": 12.5, "highest_NQR_line_MHz": 6.47}, "Ba2": {"Vzz_1e21_V_per_m2": -2.2, "asymmetry": 0.54, "isotope": "137Ba", "quadrupole_coupling_size_MHz": 12.6, "highest_NQR_line_MHz": 6.59}, "Se1": {"Vzz_1e21_V_per_m2": 1.23, "asymmetry": 0.22}, "Se2": {"Vzz_1e21_V_per_m2": 1.52, "asymmetry": 0.2}, "I": {"Vzz_1e21_V_per_m2": 1.45, "asymmetry": 0.62, "isotope": "127I", "quadrupole_coupling_size_MHz": 24.1, "highest_NQR_line_MHz": 6.79}, "Br": {"Vzz_1e21_V_per_m2": -0.65, "asymmetry": 0.32, "Vzz_axis": "at 45° to its shortest bond (to Ba)", "isotope": "79Br", "quadrupole_coupling_size_MHz": 4.89, "highest_NQR_line_MHz": 2.48}}}, "ground_state": {"method": "r²SCAN+rVV10", "program": "dft", "energy_above_hull_meV_per_atom": 15, "magnetic_order": "none"}, "notes_on_the_results": {"notes": ["At Br, a coarser mesh of k-points changes the gradient by 6%.", "By Löwdin's projections, Br's p orbital along the axis of Vzz holds 1.80 electrons, and the two across it 1.79 each on average. These counts move charge from anions to cations, so they compare only between sites with like neighbours, and to about 0.03 electron. In our tests an imbalance of under 0.2 electron followed the gradient poorly.", "At Ba1, Ba2, Se1, Se2 and I, a coarser mesh of k-points may change the gradient by up to a quarter, or by 0.04 × 10²¹ V/m² where it is small."]}, "run_times": {"this_property": ["r²SCAN+rVV10 single point with electric field gradients, 2 runs (8 atoms): 49 s (1,296 k-points) and 81 s (616 k-points) on 16 vCPUs (Intel Xeon).", "r²SCAN+rVV10 single point (8 atoms, 324 k-points): 24 s on 16 vCPUs (Intel Xeon).", "Together these used 41 vCPU-minutes."]}}